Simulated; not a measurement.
{"formula": "Ga7Sn6", "space_group": "R-3m", "property": "relaxed structure and formation energy", "method": {"name": "r²SCAN", "program": "dft", "known_error": "On alloys and other crystals with few anions or none in our tests, it missed measured formation enthalpies by 0.05 eV per atom and volumes by 1.5% on average. Its competing phases and elements may have used any of our builds. Put on one zero, their energies agreed within 0.13 meV per atom in nine of ten, but about one magnetic run in fifty ended in another state."}, "notes": ["The values with spin–orbit coupling rest on a further run, with no atom moved. All the others leave it out.", "The hull is built from a list of measured and predicted phases of these elements, in the same method. Most of those were relaxed by a learned potential and then loosely by DFT, which in a few left the potential's cell as it was.", "The states at the Fermi level are averaged over about 0.1 eV.", "A label such as Ga1 counts that element's sites, in the structure's order.", "The formation energy is relative to α-Ga and grey Sn.", "Our list of phases has no other structure of this formula, so none was compared.", "r²SCAN puts grey tin, the reference for Sn, about 0.1 eV per atom too far below white tin, the metal (against the real difference in Mehl et al., arXiv:2010.07168). So a metal's formation energy can be about 0.1 eV too high for each Sn atom, as our fit to measured intermetallics also finds, with a wide scatter. That changes its energy above the hull only where elemental Sn is a competing phase."], "caution": "Some of these results are doubtful; see the notes after them.", "values": {"formation_energy_eV_per_atom": 0.205, "energy_above_hull_meV_per_atom": 205, "cohesive_energy_eV_per_atom": 2.83, "band_gap_eV": 0.0, "states_at_fermi_level_per_eV_per_atom": 0.39, "unenhanced_sommerfeld_coefficient_mJ_per_K2_per_mol_of_atoms": 0.92, "density_g_per_cm3": 6.74, "volume_Å3_per_atom": 22.76, "magnetic_order": "none", "formation_energy_with_spin_orbit_eV_per_atom": 0.208, "band_gap_with_spin_orbit_eV": 0.0, "states_at_fermi_level_with_spin_orbit_per_eV_per_atom": 0.39, "dimensions_of_bonding": 3, "is_polar": false, "nearest_neighbours_Å": {"Ga–Ga": 2.79, "Ga–Sn": 2.93}, "neighbours": {"Ga1": "6 Ga at 2.97 Å and 6 Sn at 3.34 Å", "Ga2": "5 Ga (2 at 2.79, 1 at 2.97 and 2 at 3.00 Å) and 5 Sn at 2.93 to 3.20 Å", "Sn1": "6 Ga (3 at 3.00 and 3 at 3.20 Å) and 6 Sn (3 at 3.36 and 3 at 3.64 Å)", "Sn2": "6 Ga (3 at 2.93 and 3 at 3.34 Å) and 4 Sn (3 at 3.35 and 1 at 3.62 Å)", "Sn3": "6 Ga at 3.07 Å and 5 Sn (1 at 3.19, 1 at 3.62 and 3 at 3.64 Å)"}, "lowest_mixture_of_other_formulas": [{"formula": "Ga", "share_of_atoms": 0.538}, {"formula": "Sn", "share_of_atoms": 0.462}], "energy_above_that_mixture_meV_per_atom": 205}, "structure": {"cell": {"a": 5.79, "c": 30.578}, "sites": [["Ga", "3a", 0, 0, 0], ["Ga", "18h", 0.1724, 0.8276, 0.748], ["Sn", "6c", 0, 0, 0.1717], ["Sn", "6c", 0, 0, 0.3295], ["Sn", "6c", 0, 0, 0.4478]], "relaxed_in": "r²SCAN", "before_relaxation": {"source": "a calculated one from the Alexandria database", "space_group": "R-3m", "cell": {"a": 5.676, "c": 32.245}, "sites": [["Ga", "3a", 0, 0, 0], ["Ga", "18h", 0.1658, 0.8342, 0.7432], ["Sn", "6c", 0, 0, 0.1667], ["Sn", "6c", 0, 0, 0.3441], ["Sn", "6c", 0, 0, 0.4502]]}}, "notes_on_the_results": {"notes": ["DFT reaches this structure both by itself and after a learned potential has taken the relaxation's first steps. No distortion of lower symmetry was looked for, except any that an order of spins or orbitals brings, so the crystal may be unstable against one.", "In a separate calculation of its elastic constants at 0 K, a strain lowered the structure's energy, so it came out mechanically unstable. These values are for it undistorted.", "The crystal's relaxation moved far from the starting structure.", "No lower state came from starting with parallel or opposed spins."]}, "run_times": {"relaxation_and_ground_state": ["The learned potential PET-MAD, first guess at the structure, which DFT may not use (13 atoms): 13 s on 4 vCPUs (Intel Xeon).", "r²SCAN single point, 10 runs (13 atoms): from 9 s (108 k-points, light settings) to 39 s (32 k-points, spin-polarised) on 4 vCPUs, summing to 3.4 min.", "r²SCAN relaxation, 5 runs (13 atoms): from 8 s (196 k-points, 2 steps) to 21 s (392 k-points, 8 steps) on 16 vCPUs (AMD EPYC), summing to 70 s.", "r²SCAN relaxation, 2 runs (13 atoms, 50 k-points): 9 s (3 steps) and 17 s (8 steps) on 4 vCPUs (AMD EPYC).", "r²SCAN single point with band energies (13 atoms, 196 k-points, bands at 98 k-points): 13 s on 16 vCPUs (AMD EPYC).", "r²SCAN single point with density of states (13 atoms, 64 k-points, 512-point k-mesh for the density of states): 8 s on 16 vCPUs (AMD EPYC).", "r²SCAN+SOC single point with density of states (13 atoms, 64 k-points, 512-point k-mesh for the density of states): 19 s on 16 vCPUs (AMD EPYC).", "Together these used 45 vCPU-minutes."]}}